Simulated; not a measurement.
{"formula": "C20H12O5W", "space_group": "P-1", "property": "orbital make-up of the electronic states", "method": {"name": "r²SCAN+rVV10, with Löwdin's projections of the states", "program": "our DFT code", "known_error": "In our tests on 61 crystals, our DFT code and VASP agreed within 0.05 eV on a centre and 1 point on a share nine times in ten, but another choice of orbitals often changes a share by 10 to 60% of itself, and typically moves a centre by 0.1 eV, or by 0.3 for an early metal's d and 0.7 for a metal's p."}, "notes": ["Our DFT code projects the states on free atoms' orbitals, made orthogonal by Löwdin's method, and our own script averages over energy, so counts and shares are approximate.", "A shell's centre is the mean energy of the middle 80% of its filled states, over all its element's atoms, and its marks are the means around their 10% and 90% points. Its count includes its share of the bonds, so a formally empty shell has one too.", "Energies are from the valence-band top, and states are counted down to −12 eV. A shell may have gaps between its marks, so its centre is a mean and needn't be a level. Weight in a distant band can pull a mark far out, and the centre too.", "The shares of the highest filled and the lowest empty state are means over any states that are degenerate with them. Those within 0.3 eV can differ, since a flatter band nearby can outweigh that state.", "The rest of the states lies in shells that aren't named, such as most elements' outer s, or in no orbital, as between the atoms. Most metals' empty p shells aren't projected on, so their neighbours' counts and shares take in part of that weight.", "These states are calculated without spin–orbit coupling, which would split W 5d."], "caution": "Some of these results are doubtful; see the notes after them.", "values": {"filled_shells": {"W 5d": {"electrons_per_atom": 5.0, "centre_eV": -2.52, "lower_mark_eV": -7.6, "upper_mark_eV": -0.2}, "H 1s": {"electrons_per_atom": 0.7, "centre_eV": -6.39, "lower_mark_eV": -10.5, "upper_mark_eV": -3.9}, "C 2p": {"electrons_per_atom": 2.7, "centre_eV": -5.5, "lower_mark_eV": -9.7, "upper_mark_eV": -1.8}, "O 2p": {"electrons_per_atom": 4.3, "centre_eV": -6.6, "lower_mark_eV": -9.4, "upper_mark_eV": -3.1}}, "shares_within_0.3_eV_of_the_valence_band_top_percent": {"C 2p": 44, "W 5d": 36, "O 2p": 18, "the rest": 2}, "shares_within_0.3_eV_of_the_conduction_band_bottom_percent": {"C 2p": 78, "O 2p": 13, "W 5d": 4, "H 1s": 1, "the rest": 3}, "shares_of_the_highest_filled_state_percent": {"C 2p": 48, "W 5d": 34, "O 2p": 17, "the rest": 2}, "shares_of_the_lowest_empty_state_percent": {"C 2p": 77, "O 2p": 13, "W 5d": 5, "H 1s": 1, "the rest": 3}}, "structure": {"cell": {"a": 8.777, "b": 9.229, "c": 10.805, "alpha": 93.07, "beta": 94.59, "gamma": 106.01}, "sites": [["W", "2i", 0.1334, 0.2802, 0.2491], ["H", "2i", 0.041, 0.1858, 0.6582], ["H", "2i", 0.0844, 0.807, 0.4781], ["H", "2i", 0.0821, 0.1176, 0.5094], ["H", "2i", 0.1458, 0.5608, -0.0014], ["H", "2i", 0.2515, 0.6088, 0.6408], ["H", "2i", 0.2516, 0.7916, 0.1421], ["H", "2i", 0.3006, 0.1215, 0.0128], ["H", "2i", 0.3177, 0.4849, 0.8529], ["H", "2i", 0.3827, 0.0699, 0.5223], ["H", "2i", 0.4106, 0.2489, 0.7068], ["H", "2i", 0.4487, 0.8598, 0.6503], ["H", "2i", 0.4711, 0.05, 0.8643], ["C", "2i", 0.037, 0.2005, 0.5591], ["C", "2i", 0.0482, 0.4629, 0.228], ["C", "2i", 0.0673, 0.2177, 0.0658], ["C", "2i", 0.0791, 0.8528, 0.7245], ["C", "2i", 0.1929, 0.3873, 0.441], ["C", "2i", 0.2082, 0.0939, 0.2778], ["C", "2i", 0.267, 0.6303, 0.9962], ["C", "2i", 0.3041, 0.5393, 0.4593], ["C", "2i", 0.324, 0.6403, 0.5647], ["C", "2i", 0.3264, 0.7601, 0.0769], ["C", "2i", 0.3626, 0.5874, 0.9142], ["C", "2i", 0.3789, 0.468, 0.2625], ["C", "2i", 0.3874, 0.3762, 0.1757], ["C", "2i", 0.4015, 0.5797, 0.3616], ["C", "2i", 0.421, 0.1921, 0.0095], ["C", "2i", 0.4352, 0.7804, 0.5699], ["C", "2i", 0.4792, 0.3238, 0.0894], ["C", "2i", 0.4697, 0.1798, 0.5278], ["C", "2i", 0.485, 0.279, 0.6317], ["C", "2i", 0.4821, 0.8484, 0.0736], ["O", "2i", 0.0006, 0.5666, 0.2205], ["O", "2i", 0.0246, 0.1831, 0.962], ["O", "2i", 0.1382, 0.349, 0.5479], ["O", "2i", 0.2015, 0.9387, 0.7151], ["O", "2i", 0.2416, 0.9836, 0.2945]], "relaxed_in": "r²SCAN+rVV10", "starting_structure": "a measured one from the Crystallography Open Database"}, "ground_state": {"method": "r²SCAN+rVV10", "program": "our DFT code", "energy_above_hull_meV_per_atom": 365, "magnetic_order": "none"}, "notes_on_the_results": {"notes": ["What a shell has below the lowest energy that is counted, as in the 2s bands of N, O and F, is left out, so its count can be short. That limit may run through a band here, so the marks and centres of H 1s may depend on it.", "The remaining notes are on the crystal's structure and ground state.", "Its volume ends 7% smaller than in the measured structure from which it began. The calculation leaves out thermal and zero-point expansion.", "In our tests on crystals of molecules, so narrow a gap in r²SCAN+rVV10 was typically 25 to 40% narrower than HSE06's."]}, "run_times": {"this_property": ["Our DFT code, r²SCAN+rVV10 single point with density of states (76 atoms, 3×3×3 k-mesh, 294-point k-mesh for the density of states): 10 min on 16 vCPUs (Intel Xeon)."]}}